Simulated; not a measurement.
{"formula": "H3BO3", "space_group": "P-1", "property": "electric field gradients and quadrupole couplings", "method": {"name": "r²SCAN+rVV10", "program": "dft", "known_error": "In our tests on 74 crystals, 83 quadrupole couplings of various elements lay typically 10% from the measured ones, and within 25% four times in five, though small ones can be far off."}, "notes": ["The gradients are for atoms at rest. Vzz is the tensor's principal value of largest size. A coupling is the size of eQVzz/h, for the isotope's tabulated quadrupole moment Q (Stone, IAEA, INDC(NDS)-0833, 2021). A site's number counts its element's sites in the structure's order.", "Our tests had no ²H. Where water or a CH₃, NH₃ or NH₄ group turns, a measured coupling is an average, and can be far smaller.", "The remaining notes are on the crystal's structure and ground state.", "In a crystal of molecules, the gap in r²SCAN+rVV10 was typically 35 to 45% narrower than by G₀W₀ in our tests."], "values": {"sites": {"H1": {"Vzz_1e21_V_per_m2": 3.05, "asymmetry": 0.12, "isotope": "2H", "quadrupole_coupling_size_MHz": 0.211, "highest_NQR_line_MHz": 0.165}, "H2": {"Vzz_1e21_V_per_m2": 3.04, "asymmetry": 0.11, "isotope": "2H", "quadrupole_coupling_size_MHz": 0.21, "highest_NQR_line_MHz": 0.163}, "H3": {"Vzz_1e21_V_per_m2": 2.99, "asymmetry": 0.12, "isotope": "2H", "quadrupole_coupling_size_MHz": 0.207, "highest_NQR_line_MHz": 0.161}, "H4": {"Vzz_1e21_V_per_m2": 3.05, "asymmetry": 0.12, "isotope": "2H", "quadrupole_coupling_size_MHz": 0.211, "highest_NQR_line_MHz": 0.164}, "H5": {"Vzz_1e21_V_per_m2": 3.09, "asymmetry": 0.12, "isotope": "2H", "quadrupole_coupling_size_MHz": 0.213, "highest_NQR_line_MHz": 0.166}, "H6": {"Vzz_1e21_V_per_m2": 3.05, "asymmetry": 0.12, "isotope": "2H", "quadrupole_coupling_size_MHz": 0.211, "highest_NQR_line_MHz": 0.164}, "B1": {"Vzz_1e21_V_per_m2": 2.47, "asymmetry": 0.02, "Vzz_axis": "at 89° to its shortest bond (to O)", "isotope": "11B", "quadrupole_coupling_size_MHz": 2.42, "highest_NQR_line_MHz": 1.21}, "B2": {"Vzz_1e21_V_per_m2": 2.47, "asymmetry": 0.02, "Vzz_axis": "at 89° to its shortest bond (to O)", "isotope": "11B", "quadrupole_coupling_size_MHz": 2.42, "highest_NQR_line_MHz": 1.21}, "O1": {"Vzz_1e21_V_per_m2": 9.92, "asymmetry": 0.58, "isotope": "17O", "quadrupole_coupling_size_MHz": 6.14, "highest_NQR_line_MHz": 1.74}, "O2": {"Vzz_1e21_V_per_m2": 9.97, "asymmetry": 0.58, "isotope": "17O", "quadrupole_coupling_size_MHz": 6.17, "highest_NQR_line_MHz": 1.75}, "O3": {"Vzz_1e21_V_per_m2": 9.99, "asymmetry": 0.6, "isotope": "17O", "quadrupole_coupling_size_MHz": 6.19, "highest_NQR_line_MHz": 1.75}, "O4": {"Vzz_1e21_V_per_m2": 9.89, "asymmetry": 0.59, "isotope": "17O", "quadrupole_coupling_size_MHz": 6.12, "highest_NQR_line_MHz": 1.73}, "O5": {"Vzz_1e21_V_per_m2": 9.96, "asymmetry": 0.57, "isotope": "17O", "quadrupole_coupling_size_MHz": 6.17, "highest_NQR_line_MHz": 1.75}, "O6": {"Vzz_1e21_V_per_m2": 10.0, "asymmetry": 0.59, "isotope": "17O", "quadrupole_coupling_size_MHz": 6.2, "highest_NQR_line_MHz": 1.75}}}, "structure": {"cell": {"a": 6.037, "b": 6.93, "c": 6.956, "alpha": 119.68, "beta": 92.17, "gamma": 102.5}, "sites": [["H", "2i", 0.2345, 0.2669, 0.0206], ["H", "2i", 0.239, 0.0511, 0.4549], ["H", "2i", 0.2536, 0.693, 0.1641], ["H", "2i", 0.2544, 0.9111, 0.7308], ["H", "2i", 0.2573, 0.3457, 0.3848], ["H", "2i", 0.2596, 0.622, 0.8051], ["B", "2i", 0.2327, 0.3103, 0.7593], ["B", "2i", 0.2669, 0.6535, 0.4288], ["O", "2i", 0.2204, 0.1783, 0.8554], ["O", "2i", 0.2354, 0.2142, 0.5339], ["O", "2i", 0.2455, 0.5399, 0.8885], ["O", "2i", 0.2603, 0.7804, 0.3288], ["O", "2i", 0.2712, 0.7524, 0.655], ["O", "2i", 0.2658, 0.4269, 0.301]], "relaxed_in": "r²SCAN+rVV10", "starting_structure": "a calculated one from the Materials Project"}, "ground_state": {"method": "r²SCAN+rVV10", "program": "dft", "energy_above_hull_meV_per_atom": 0, "magnetic_order": "none"}, "notes_on_the_results": {"notes": ["By Löwdin's projections, B1's p orbital along the axis of Vzz holds 0.54 electrons, and the two across it 0.59 each on average; B2's p orbital along the axis of Vzz holds 0.54 electrons, and the two across it 0.59 each on average. These counts move charge from anions to cations, so they compare only between sites with like neighbours, and to about 0.03 electron. In our tests an imbalance of under 0.2 electron followed the gradient poorly."]}, "run_times": {"this_property": ["r²SCAN+rVV10 single point with electric field gradients (28 atoms, 180 k-points): 10 s on 16 vCPUs (AMD EPYC).", "r²SCAN+rVV10 single point (28 atoms, 180 k-points): 13 s on 16 vCPUs (AMD EPYC).", "Together these used 6.1 vCPU-minutes."]}}